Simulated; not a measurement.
{"reaction": "SnMe3(hfac) → SnMe3 + hfac", "what": "Loss of hfac from (hexafluoroacetylacetonato)trimethyltin as a radical, in the gas", "ligands": {"Me": "methyl", "hfac": "hexafluoroacetylacetonato"}, "about": "Each species is calculated as one uncharged molecule in vacuum, in its lowest form found, whatever its form in a real solid, liquid or vapour. Molecules are chosen to fill series, and some have never been made.", "series": ["Loss of hfac from MMe3(hfac) as a radical, in the gas", "Loss of X from SnMe3X as a radical, in the gas"], "method": {"program": "The DFT code, in Gaussian basis sets, with all electrons and scalar relativity (X2C).", "structures": "Shapes, conformers and spins were searched with the learned potential OrbMol-v2. The lowest few of each spin were then relaxed in PBE0-D3(BJ), which also gave the harmonic vibrations. That used x2c-TZVPPall on C and H, and the energies' basis on other atoms.", "energies": "Single points on those structures, each with a search for lower electronic states, in x2c-TZVPPall (quadruple zeta from K on) with added diffuse functions, and with no counterpoise correction. Open shells are unrestricted, and so is a singlet where that lowers it. Each species has the spin that is lowest in ωB97M-V, which is the main method. ωB97M(2) is a double hybrid.", "CCSD(T)": "On restricted Hartree–Fock orbitals, in x2c-TZVPPall, plus MP2's change on going to x2c-QZVPPall with added diffuse functions. Hf to Hg instead have cc-pwCVTZ-PP and cc-pwCVQZ-PP, with core potentials. The valence is correlated, with any shells just under it, and the rest is frozen. It isn't extrapolated to a complete basis.", "thermal_terms": "An ideal gas at 1 bar, of rigid rotors with PBE0-D3(BJ)'s unscaled harmonic vibrations. The entropy of modes under about 100 cm⁻¹ is damped by Grimme's formula. Only one conformer counts, so entropies and free energies of floppy molecules are rough. All the methods share these terms, and the spin–orbit shift.", "charges_and_bond_orders": "Intrinsic charges and spin populations come from the DFT code's own form of intrinsic atomic orbitals, and bond orders are Wiberg–Mayer indices in similar orbitals.", "spin_orbit_coupling": "Its shift is that of self-consistent two-component PBE0, in a triple-zeta basis with spin–orbit core potentials on heavy atoms. A light degenerate radical has its first-order lowering instead, and a free F, Cl or Br atom has its hydride's shift plus that lowering (an atom's from the DFT code's built-in PBE atom)."}, "check_against_measurements": "This reaction counts as unchecked, as the check had too few cases like it. On 36 measured main-group bond enthalpies (nearly all to H, halogens or alkyls, and none of them to Ga or In), ωB97M-V is off by a mean of 10 kJ/mol (3.1%), and passes the marks that were set beforehand.", "check_of_the_search": "Of 139 random reactions that were searched again, with 2.5 times the effort and other random starts, 0 of 263 species and 2 of 32 saddles came out over 4 kJ/mol lower. The largest fall in a barrier was 41 kJ/mol (13%). The reaction enthalpies moved by a mean of 0.1 kJ/mol (0.04%). That leaves out 1 whose repeat hadn't ended.", "products_less_reactants": {"enthalpy_at_298_K_kJ_per_mol": {"ωB97M-V": 356.5, "PBE0-D3(BJ)": 345.4, "r²SCAN-D4": 344.3, "ωB97M(2)": 360.9, "CCSD(T)": 356.3}, "agreement": "The 5 values agree on its sign. They span 17 kJ/mol, or 5% of ωB97M-V's.", "its_parts_kJ_per_mol": {"ωB97M-V electronic energy": 369.0, "spin–orbit shift": -0.4, "PBE0-D3(BJ) zero-point energy": -12.6, "heating to 298 K": 0.4}, "PBE0-D3(BJ)_entropy_at_298_K_J_per_mol_K": 194, "ωB97M-V_Gibbs_energy_at_1_bar_kJ_per_mol": {"298 K": 299, "500 K": 257, "700 K": 216}, "D3(BJ)_dispersion's_part_of_PBE0's_value_kJ_per_mol": 16.8}, "the_broken_bond_in_PBE0-D3(BJ)": {"ligand": "hfac", "binds": "by 1 of its 2 possible donor atoms", "distances_Å": {"Sn–O": [2.096, 2.666]}, "sum_of_those_bonds'_orders": 0.58, "relaxed_force_constant_N_per_m": 143, "ligand's_intrinsic_charge_e": -0.61, "ligand's_Bader_charge_e": -0.8, "electronic_energy_to_part_the_unrelaxed_fragments_kJ_per_mol": 407, "their_relaxation_afterwards_kJ_per_mol": {"the rest": -19, "the ligand": -31}}, "ceilings_on_the_rate": {"method": "A rough ceiling, as no path was searched: the equilibrium constant, times the rate at which the two products would rejoin if every collision of hard spheres 5 Å across did so, and at most kT/h. A barrier to rejoining, a change of spin or the need to line up makes the real rate lower, perhaps by powers of ten. It's the forward rate alone, in the high-pressure limit, so a small molecule at a reactor's pressure can be far slower, and a surface far faster. The rates aren't checked against measurements, and an error of 10 kJ/mol changes one 8-fold at 300 °C. The methods share their entropies, whose error can be tenfold too, and isn't in the spread.", "200 °C": {"log10_of_the_rate_per_s": {"ωB97M-V": -19.4, "PBE0-D3(BJ)": -18.2, "r²SCAN-D4": -18.1, "ωB97M(2)": -19.9, "CCSD(T)": -19.4}, "spread_across_methods_in_powers_of_ten": 1.8, "in_ωB97M-V": {"set_by": "the products' parting", "ΔH_kJ_per_mol": 355, "log10_of_the_prefactor_of_exp(−ΔH/RT)_per_s": 19.8}}, "300 °C": {"log10_of_the_rate_per_s": {"ωB97M-V": -12.5, "PBE0-D3(BJ)": -11.5, "r²SCAN-D4": -11.4, "ωB97M(2)": -12.9, "CCSD(T)": -12.5}, "spread_across_methods_in_powers_of_ten": 1.5, "in_ωB97M-V": {"set_by": "the products' parting", "ΔH_kJ_per_mol": 354, "log10_of_the_prefactor_of_exp(−ΔH/RT)_per_s": 19.8}}, "400 °C": {"log10_of_the_rate_per_s": {"ωB97M-V": -7.7, "PBE0-D3(BJ)": -6.8, "r²SCAN-D4": -6.7, "ωB97M(2)": -8.0, "CCSD(T)": -7.7}, "spread_across_methods_in_powers_of_ten": 1.3, "in_ωB97M-V": {"set_by": "the products' parting", "ΔH_kJ_per_mol": 353, "log10_of_the_prefactor_of_exp(−ΔH/RT)_per_s": 19.7}}}, "species": [{"species": "SnMe3(hfac)", "name": "(hexafluoroacetylacetonato)trimethyltin", "formula": "C8H10F6O2Sn", "spin": "singlet", "starts_relaxed": {"by the learned potential": 24, "by DFT, until clearly higher": 3}, "in_PBE0-D3(BJ)": {"bonds_to_the_centre": [{"ligand": "Me", "count": 1, "distances_Å": {"Sn–C": 2.14}, "bond_order": 0.85, "relaxed_force_constant_N_per_m": 215, "ligand's_intrinsic_charge_e": -0.29}, {"ligand": "Me", "count": 2, "distances_Å": {"Sn–C": 2.123}, "bond_order": 0.89, "relaxed_force_constant_N_per_m": 225, "ligand's_intrinsic_charge_e": -0.25}, {"ligand": "hfac", "count": 1, "binds": "by 1 of its 2 possible donor atoms", "distances_Å": {"Sn–O": [2.096, 2.666]}, "sum_of_those_bonds'_orders": 0.58, "relaxed_force_constant_N_per_m": 143, "ligand's_intrinsic_charge_e": -0.61}], "angles_degrees": {"C–Sn–C": [111, 124], "C–Sn–O": [90, 108, 109]}, "centre's_charge_e": {"intrinsic": 1.39, "Bader": 1.83}, "dipole_moment_D": 3.2, "highest_filled_level_eV": -7.63, "orbital_gap_eV": 5.23, "zero_point_energy_kJ_per_mol": 459.9, "entropy_at_298_K_J_per_mol_K": 640, "strongest_harmonic_infrared_bands_[cm⁻¹,km/mol]": [[1177, 370], [1240, 291], [1287, 509], [1616, 376], [1762, 370]], "atoms_Å": "Sn 0.000 0.000 0.000; C 0.894 1.660 -1.013; H 0.762 1.558 -2.091; H 0.425 2.587 -0.686; H 1.960 1.705 -0.789; C -2.113 0.056 -0.202; H -2.390 0.524 -1.146; H -2.518 -0.951 -0.141; H -2.512 0.648 0.621; C 1.160 -1.761 -0.277; H 1.724 -1.698 -1.207; H 0.515 -2.637 -0.285; H 1.860 -1.847 0.554; F -1.547 -3.806 3.218; C -0.817 -2.932 3.889; F 0.280 -3.557 4.336; F -1.517 -2.531 4.957; C -0.430 -1.716 3.013; O -0.895 -1.660 1.885; C 0.425 -0.767 3.636; C 0.794 0.396 3.022; C 1.653 1.399 3.801; F 2.810 1.600 3.164; F 1.937 0.990 5.037; F 1.027 2.573 3.892; O 0.525 0.827 1.852; H 0.760 -0.949 4.645"}}, {"species": "SnMe3", "name": "trimethyltin", "formula": "C3H9Sn", "spin": "doublet", "⟨S²⟩_in_ωB97M-V": 0.752, "starts_relaxed": {"by the learned potential": 16, "by DFT, until clearly higher": 1}, "in_PBE0-D3(BJ)": {"bonds_to_the_centre": [{"ligand": "Me", "count": 3, "distances_Å": {"Sn–C": 2.164}, "bond_order": 0.91, "relaxed_force_constant_N_per_m": 194, "ligand's_intrinsic_charge_e": -0.28}], "angles_degrees": {"C–Sn–C": [108]}, "centre's_charge_e": {"intrinsic": 0.84, "Bader": 1.14}, "centre's_intrinsic_spin_population": 0.81, "dipole_moment_D": 0.38, "highest_filled_level_eV": -5.3, "orbital_gap_eV": 2.93, "zero_point_energy_kJ_per_mol": 280.2, "entropy_at_298_K_J_per_mol_K": 373, "strongest_harmonic_infrared_bands_[cm⁻¹,km/mol]": [[513, 70], [776, 134], [3052, 39], [3145, 23], [3166, 16]], "atoms_Å": "Sn 0.000 0.000 0.000; C 1.465 -0.328 1.559; H 2.473 -0.183 1.174; H 1.284 0.391 2.361; H 1.377 -1.337 1.961; C -1.965 -0.223 0.880; H -2.063 0.494 1.698; H -2.096 -1.230 1.273; H -2.740 -0.026 0.140; C 0.196 2.050 -0.667; H -0.552 2.279 -1.426; H 0.046 2.709 0.191; H 1.188 2.225 -1.080"}}, {"species": "hfac", "name": "the neutral radical of the hexafluoroacetylacetonato ligand", "formula": "C5HF6O2", "smiles": "[O]C(=CC(=O)C(F)(F)F)C(F)(F)F", "spin": "doublet", "⟨S²⟩_in_ωB97M-V": 0.775}], "run_times": ["search over shapes, conformers and spins, with the learned potential OrbMol-v2, 3 runs (13 to 27 atoms): 52 to 238 s each on 4 vCPUs (AMD EPYC).", "PBE0-D3(BJ) relaxations and vibrations, in the DFT code (27 atoms): 738 s on 16 vCPUs (AMD EPYC).", "single points in four functionals, with PBE0's charges and bond orders, in the DFT code (27 atoms): 220 s on 16 vCPUs (AMD EPYC).", "PBE0-D3(BJ) relaxations and vibrations, in the DFT code (13 atoms): 248 s on 4 vCPUs (AMD EPYC).", "single points in four functionals, with PBE0's charges and bond orders, in the DFT code (13 atoms): 102 s on 4 vCPUs (AMD EPYC).", "PBE0-D3(BJ) relaxations and vibrations, in the DFT code (14 atoms): 222 s on 8 vCPUs (AMD EPYC).", "single points in four functionals, with PBE0's charges and bond orders, in the DFT code (14 atoms): 73 s on 8 vCPUs (AMD EPYC).", "PBE0 single points without and with spin–orbit coupling, in the DFT code (27 atoms): 29 s on 16 vCPUs (AMD EPYC).", "CCSD(T) in a triple-zeta basis, and MP2 in a quadruple-zeta one, in the DFT code (27 atoms): 63 s on one H200.", "PBE0 single points without and with spin–orbit coupling, in the DFT code (13 atoms): 35 s on 4 vCPUs (AMD EPYC).", "CCSD(T) in a triple-zeta basis, and MP2 in a quadruple-zeta one, in the DFT code (13 atoms): 183 s on 16 vCPUs (AMD EPYC).", "PBE0 single points without and with spin–orbit coupling, in the DFT code (14 atoms): 154 s on 8 vCPUs (AMD EPYC).", "CCSD(T) in a triple-zeta basis, and MP2 in a quadruple-zeta one, in the DFT code (14 atoms): 47 s on one H100.", "PBE0-D3(BJ) single points of the two unrelaxed fragments, in the DFT code (14 atoms): 26 s on 8 vCPUs (AMD EPYC)."]}